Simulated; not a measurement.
{"formula": "PbS", "space_group": "Cmcm", "property": "electric field gradients and quadrupole couplings", "method": {"name": "r²SCAN+rVV10", "program": "dft", "known_error": "In our tests on 74 crystals, 83 quadrupole couplings of various elements lay typically 10% from the measured ones, and within 25% four times in five, though small ones can be far off."}, "notes": ["The gradients are for atoms at rest. Vzz is the tensor's principal value of largest size. A coupling is the size of eQVzz/h, for the isotope's tabulated quadrupole moment Q (Stone, IAEA, INDC(NDS)-0833, 2021).", "Spin–orbit coupling is left out, which can move the gradients at and beside Pb. In our tests it moved some heavy elements' by next to nothing, and Bi's in Bi₂Se₃ by over half.", "We haven't compared a gradient at Pb with measurement, so the known error doesn't cover it.", "The remaining notes are on the crystal's structure and ground state.", "Without spin–orbit coupling, the gap in r²SCAN+rVV10 of a compound of Pb, Bi or Po can be far wider than the real one, as it is in PbTe and Bi₂Te₃.", "With spin–orbit coupling a gap in r²SCAN+rVV10 is usually too narrow, so it needn't be nearer the real one than the gap without."], "caution": "Some of these results are doubtful; see the notes after them.", "structure": {"cell": {"a": 4.13, "b": 11.734, "c": 4.258}, "sites": [["Pb", "4c", 0, 0.1276, 0.25], ["S", "4c", 0, 0.3562, 0.25]], "relaxed_in": "r²SCAN+rVV10", "starting_structure": "a calculated one from the Materials Project"}, "values": {"sites": {"Pb": {"Vzz_1e21_V_per_m2": -24.7, "asymmetry": 0.12}, "S": {"Vzz_1e21_V_per_m2": 0.63, "asymmetry": 0.87, "Vzz_axis": "along b (towards a neighbouring Pb)", "isotope": "33S", "quadrupole_coupling_size_MHz": 1.05, "highest_NQR_line_MHz": 0.589}}}, "ground_state": {"method": "r²SCAN+rVV10", "program": "dft", "energy_above_hull_meV_per_atom": 19, "magnetic_order": "none"}, "notes_on_the_results": {"notes": ["By Löwdin's projections, S's p orbital along the axis of Vzz holds 1.55 electrons, and the two across it 1.57 each on average. These counts move charge from anions to cations, so they compare only between sites with like neighbours, and to about 0.03 electron. So small an imbalance says little about the gradient.", "Where the asymmetry is near 1, Vzz's sign and axis say little.", "The remaining notes are on the crystal's structure and ground state.", "The crystal lies 19 meV per atom above another structure of this formula, a measured one (COD 9013402) in space group Fm-3m."]}, "run_times": {"this_property": ["r²SCAN+rVV10 single point with electric field gradients (4 atoms, 420 k-points): 4 s on 4 vCPUs (AMD EPYC).", "r²SCAN+rVV10 single point (4 atoms, 420 k-points): 4 s on 4 vCPUs (AMD EPYC).", "Together these used 32 vCPU-seconds."]}}